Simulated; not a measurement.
{"formula": "ZrTi3N", "space_group": "Pm-3m", "property": "phonon spectrum", "method": {"name": "harmonic phonons by finite displacements in r²SCAN", "program": "The DFT code for the forces and phonopy 4.13 for the interpolation, with our own scripts for the force constants and sums", "known_error": "In our tests on crystals that r²SCAN makes metals without moments, the entropy at 298 K was typically 2% from the measured one and at worst 13% too low (13 crystals), the highest optical frequency at Γ, without any longitudinal shift, typically 4% and at worst 14% (14), and the zone's boundary wasn't tested."}, "notes": ["The force constants are from frozen waves at 5 distinct wavevectors, on a superlattice that is at least 11 Å across.", "The electrons are smeared by 0.15 eV, which weakens any anomaly that comes from the Fermi surface.", "The sums over the modes are given whether or not the crystal survives to each temperature, and leave out anharmonicity, thermal expansion and the electrons' part.", "The k-points can move a metal's low modes far: in our tests a denser mesh raised one by half in one metal, and made a large imaginary one real in another.", "An instability that the Fermi surface causes between the calculated wavevectors could be missed, as could a weak one to a uniform strain.", "The Debye temperature is that of a Debye spectrum with the same mean frequency, and can lie far from the usual one, which rests on the sound waves.", "The dispersion's lines are in the reciprocal axes of the conventional cell, and run from Γ up to the wave that doubles the primitive cell. A point with * is interpolated, which is least sure for the lowest branches, and can make a real mode imaginary."], "values": {"has_imaginary_modes": false, "highest_frequency_cm-1": 523, "optical_frequencies_at_gamma_cm-1": [168, 168, 168, 227, 227, 227, 227, 227, 227, 513, 513, 513], "frequencies_at_zone_boundary_cm-1": {"M": [73, 122, 122, 176, 178, 209, 209, 212, 215, 215, 261, 296, 498, 498, 513], "R": [123, 123, 123, 126, 126, 126, 220, 220, 235, 235, 235, 305, 506, 506, 506], "X": [140, 140, 150, 150, 157, 199, 211, 236, 236, 236, 236, 253, 513, 523, 523]}, "dispersion_cm-1": {"(ζ, 0, 0)": {"ζ = 0": [0, 0, 0, 168, 168, 168, 227, 227, 227, 227, 227, 227, 513, 513, 513], "ζ = 1/8*": [38, 38, 62, 177, 177, 185, 223, 223, 224, 224, 229, 229, 512, 514, 514], "ζ = 1/4*": [76, 76, 113, 188, 188, 207, 217, 217, 219, 226, 233, 233, 511, 518, 518], "ζ = 3/8*": [112, 112, 146, 173, 173, 201, 214, 228, 228, 236, 236, 246, 512, 522, 522], "ζ = 1/2": [140, 140, 150, 150, 157, 199, 211, 236, 236, 236, 236, 253, 513, 523, 523]}, "(ζ, ζ, 0)": {"ζ = 0": [0, 0, 0, 168, 168, 168, 227, 227, 227, 227, 227, 227, 513, 513, 513], "ζ = 1/8*": [41, 54, 93, 184, 184, 198, 216, 219, 224, 224, 224, 231, 513, 513, 515], "ζ = 1/4*": [63, 105, 157, 185, 195, 195, 211, 219, 220, 224, 241, 243, 510, 513, 519], "ζ = 3/8*": [73, 139, 145, 151, 184, 209, 210, 216, 217, 224, 255, 278, 503, 505, 516], "ζ = 1/2": [73, 122, 122, 176, 178, 209, 209, 212, 215, 215, 261, 296, 498, 498, 513]}, "(ζ, ζ, ζ)": {"ζ = 0": [0, 0, 0, 168, 168, 168, 227, 227, 227, 227, 227, 227, 513, 513, 513], "ζ = 1/8*": [56, 56, 113, 190, 190, 204, 215, 216, 216, 221, 230, 230, 514, 514, 515], "ζ = 1/4": [97, 97, 168, 183, 186, 186, 214, 214, 217, 234, 234, 251, 510, 510, 516], "ζ = 3/8*": [119, 119, 143, 144, 147, 147, 220, 220, 235, 235, 237, 284, 505, 505, 510], "ζ = 1/2": [123, 123, 123, 126, 126, 126, 220, 220, 235, 235, 235, 305, 506, 506, 506]}}, "density_of_states": {"bin_width_cm-1": 40, "percent_of_modes": [0, 3, 6, 13, 16, 32, 8, 1, 0, 0, 0, 0, 19, 1]}, "mean_frequency_cm-1": 254, "mean_frequency_by_element_cm-1": {"Zr": 161, "Ti": 210, "N": 478}, "debye_temperature_of_the_mean_frequency_K": 487, "widest_gap_cm-1": 193, "branch_groups": [{"branches": 12, "range_cm-1": [0, 305], "kinetic_energy_percent": {"Ti": 73, "Zr": 25}}, {"branches": 3, "range_cm-1": [498, 523], "kinetic_energy_percent": {"N": 90}}], "zero_point_energy_meV_per_atom": 47.2, "vibrational_free_energy_meV_per_atom": {"50 K": 47, "100 K": 45, "200 K": 33, "298 K": 11, "600 K": -95, "1000 K": -293}, "vibrational_entropy_J_per_K_mol_atoms": {"50 K": 1.3, "100 K": 6.3, "200 K": 16.9, "298 K": 25.0, "600 K": 41.1, "1000 K": 53.6}, "isochoric_heat_capacity_J_per_K_mol_atoms": {"50 K": 3.6, "100 K": 11.3, "200 K": 18.8, "298 K": 21.6, "600 K": 24.0, "1000 K": 24.6}, "isochoric_specific_heat_at_298_K_J_per_g_K": 0.434, "mean_on_site_force_constant_N_per_m": {"Zr": 154, "Ti": 140, "N": 197}, "rms_displacement_along_one_axis_at_298_K_Å": {"Zr": 0.069, "Ti": 0.076, "N": 0.07}, "rms_displacement_along_one_axis_at_0_K_Å": {"Zr": 0.036, "Ti": 0.044, "N": 0.053}}, "structure": {"cell": {"a": 4.239}, "sites": [["Zr", "1a", 0, 0, 0], ["Ti", "3c", 0, 0.5, 0.5], ["N", "1b", 0.5, 0.5, 0.5]], "relaxed_in": "r²SCAN", "starting_structure": "a calculated one from the Open Quantum Materials Database"}, "ground_state": {"method": "r²SCAN", "program": "dft", "energy_above_hull_meV_per_atom": 137, "magnetic_order": "none"}, "notes_on_the_results": {"notes": ["The zone's boundary is listed only where a wave doubles the cell. The softest mode there has 100% of its kinetic energy on Ti. Ti moves furthest."]}, "run_times": {"this_property": ["r²SCAN single point (5 atoms, 12×12×12 k-mesh): 4 s on 4 vCPUs (AMD EPYC).", "r²SCAN single point, 11 runs: from 12 s (5 atoms, 12×12×12 k-mesh) to 96 s (10 atoms, 864 k-points) on 16 vCPUs, summing to 6.3 min.", "phonopy, phonon spectrum and thermal properties from given force constants (5 atoms): 2 s on 4 vCPUs (AMD EPYC).", "phonopy, phonon density of states from given force constants (5 atoms): 2 s on 4 vCPUs (AMD EPYC).", "phonopy, phonon dispersion from given force constants (5 atoms): 1 s on 4 vCPUs (AMD EPYC).", "Together these used 1.7 vCPU-hours."]}}